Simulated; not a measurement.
{"formula": "C4H8ClCuOS", "space_group": "P2_1/c", "property": "band gap", "method": {"name": "HSE06, without phonons or spin–orbit coupling, but for the values that name the coupling", "program": "dft", "known_error": "In our tests on crystals other than halides to which it gave 4 to 6 eV, HSE06 missed 14 measured band gaps by 0.4 eV on average, nearly always too narrow, and 28 edges of absorption by as much, either way."}, "notes": ["Coordinates of k are in the reciprocal axes of the conventional cell.", "The remaining notes are on the crystal's structure and ground state.", "r²SCAN binds monovalent Cu in halides too weakly against divalent Cu and the metal, by 0.3 to 0.5 eV for each Cu atom in our tests against measurement. So it makes the real CuCl, CuBr and CuI unstable, and halides with less Cu too stable."], "values": {"band_gap_eV": 4.66, "gap_type": "indirect, but nearly direct", "valence_top_at": "zone-boundary point k = (0.5, 0, 0)", "conduction_bottom_at": "Γ", "least_direct_gap_eV": 4.67, "least_direct_gap_at": "Γ", "band_gap_with_spin_orbit_eV": 4.63}, "structure": {"cell": {"a": 9.166, "b": 6.382, "c": 11.144, "beta": 103.36}, "sites": [["Cu", "4e", 0.0114, 0.0627, 0.142], ["H", "4e", 0.1032, 0.0545, 0.4354], ["H", "4e", 0.2366, 0.2567, 0.489], ["H", "4e", 0.2645, -0.0057, 0.6748], ["H", "4e", 0.2717, 0.5973, 0.8107], ["H", "4e", 0.3289, 0.5161, 0.3382], ["H", "4e", 0.361, 0.1361, 0.1766], ["H", "4e", 0.363, 0.5881, 0.9704], ["H", "4e", 0.5068, 0.1861, 0.7445], ["C", "4e", 0.1943, 0.1463, 0.4141], ["C", "4e", 0.2895, 0.0876, 0.7592], ["C", "4e", 0.3174, 0.0068, 0.3892], ["C", "4e", 0.4028, 0.2414, 0.2551], ["O", "4e", 0.4401, 0.1242, 0.3662], ["S", "4e", 0.112, 0.1966, 0.7788], ["Cl", "4e", 0.159, 0.6523, 0.5425]], "relaxed_in": "r²SCAN+rVV10", "starting_structure": "a measured one from the Crystallography Open Database"}, "ground_state": {"method": "r²SCAN+rVV10", "program": "dft", "energy_above_hull_meV_per_atom": 141, "band_gap_eV": 3.38, "magnetic_order": "none"}, "notes_on_the_results": {"notes": ["The gap with spin–orbit coupling is HSE06's, less the 0.03 eV that the coupling takes from the gap in r²SCAN on this structure.", "The remaining notes are on the crystal's structure and ground state.", "Its volume ends 7% smaller than in the measured structure from which it began. The calculation leaves out thermal and zero-point expansion."]}, "run_times": {"this_property": ["HSE06 single point with band energies (64 atoms, 12 k-points, bands at 6 k-points): 47 s on 16 vCPUs (AMD EPYC).", "r²SCAN single point, 2 runs (64 atoms): 8 s (18 k-points) and 17 s (60 k-points) on 16 vCPUs (AMD EPYC).", "r²SCAN single point with band energies, 2 runs (64 atoms, 18 k-points): 20 s (bands at 32 k-points) and 32 s (bands at 44 k-points) on 16 vCPUs (AMD EPYC).", "r²SCAN+SOC single point with band energies (64 atoms, 18 k-points, with a search for the band edges over many further k-points): 34 s on 16 vCPUs (AMD EPYC).", "Together these used 42 vCPU-minutes.", "Of these, the runs added for a study of the band edges with spin–orbit coupling (methods run: r²SCAN, r²SCAN+SOC) used 30 vCPU-minutes.", "A calculation may also rest on runs that weren't added for it."]}}